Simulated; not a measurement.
{"formula": "Ti11Co4Al9", "space_group": "Cmmm", "property": "electric field gradients and quadrupole couplings", "method": {"name": "r²SCAN", "program": "dft", "known_error": "In our tests on 74 crystals, none a known magnet or with a U, 83 quadrupole couplings lay typically 10% from the measured ones, but small ones can be far off, and in four salts with nearly degenerate d orbitals Fe's Mössbauer splittings were mostly 1.6 to 3 times too large."}, "notes": ["The gradients are for atoms at rest. Vzz is the tensor's principal value of largest size. A coupling is the size of eQVzz/h, for the isotope's tabulated quadrupole moment Q (Stone, IAEA, INDC(NDS)-0833, 2021). A site's number counts its element's sites in the structure's order.", "The gradients are those of the magnetic state, whose order, uneven filling of the orbitals or slight distortion can give a site a gradient or an asymmetry that the structure's symmetry forbids. Where it makes a site's atoms differ, the largest is given. An NQR line leaves out the hyperfine field of that order, which would split it.", "The remaining notes are on the crystal's structure and ground state.", "r²SCAN puts the magnetic metals Cr, Fe and Co too low in energy beside many of their compounds, so one that has been made can seem unstable, most of all where that element is among its competing phases.", "r²SCAN can give a metal moments that are too large, or that the real one lacks, and can choose the wrong order."], "caution": "Some of these results are doubtful; see the notes after them.", "values": {"sites": {"Ti1": {"Vzz_1e21_V_per_m2": 3.67, "asymmetry": 0.67, "isotope": "49Ti", "quadrupole_coupling_size_MHz": 21.9, "highest_NQR_line_MHz": 4.47}, "Ti2": {"Vzz_1e21_V_per_m2": 5.62, "asymmetry": 0.05, "isotope": "49Ti", "quadrupole_coupling_size_MHz": 33.6, "highest_NQR_line_MHz": 7.19}, "Ti3": {"Vzz_1e21_V_per_m2": -1.19, "asymmetry": 0.78, "isotope": "49Ti", "quadrupole_coupling_size_MHz": 7.09, "highest_NQR_line_MHz": 1.42}, "Ti4": {"Vzz_1e21_V_per_m2": 5.56, "asymmetry": 0.0, "isotope": "49Ti", "quadrupole_coupling_size_MHz": 33.2, "highest_NQR_line_MHz": 7.11}, "Ti5": {"Vzz_1e21_V_per_m2": 1.88, "asymmetry": 0.02, "isotope": "49Ti", "quadrupole_coupling_size_MHz": 11.2, "highest_NQR_line_MHz": 2.4}, "Co": {"Vzz_1e21_V_per_m2": 6.15, "asymmetry": 0.09, "isotope": "59Co", "quadrupole_coupling_size_MHz": 62.4, "highest_NQR_line_MHz": 13.4}, "Al1": {"Vzz_1e21_V_per_m2": 1.26, "asymmetry": 0.1, "Vzz_axis": "along c (towards a neighbouring Al)", "isotope": "27Al", "quadrupole_coupling_size_MHz": 4.46, "highest_NQR_line_MHz": 1.34}, "Al2": {"Vzz_1e21_V_per_m2": 1.45, "asymmetry": 0.81, "Vzz_axis": "along c", "isotope": "27Al", "quadrupole_coupling_size_MHz": 5.14, "highest_NQR_line_MHz": 1.4}, "Al3": {"Vzz_1e21_V_per_m2": -2.03, "asymmetry": 0.41, "Vzz_axis": "at 16° to its shortest bond (to Co)", "isotope": "27Al", "quadrupole_coupling_size_MHz": 7.21, "highest_NQR_line_MHz": 2.1}}}, "structure": {"cell": {"a": 12.777, "b": 19.068, "c": 2.967}, "sites": [["Ti", "2a", 0, 0, 0], ["Ti", "4g", 0.3148, 0, 0], ["Ti", "4i", 0, 0.1554, 0], ["Ti", "4i", 0, 0.3766, 0], ["Ti", "8p", 0.2386, 0.1754, 0], ["Co", "8q", 0.1542, 0.3972, 0.5], ["Al", "2c", 0.5, 0, 0.5], ["Al", "8q", 0.1038, 0.2631, 0.5], ["Al", "8q", 0.147, 0.0716, 0.5]], "relaxed_in": "r²SCAN", "starting_structure": "a calculated one from the Alexandria database"}, "ground_state": {"method": "r²SCAN", "program": "dft", "energy_above_hull_meV_per_atom": 16, "magnetic_order": "antiferromagnetic"}, "notes_on_the_results": {"notes": ["By Löwdin's projections, Al1's p orbital along the axis of Vzz holds 0.78 electrons, and the two across it 0.96 each on average; Al2's p orbital along the axis of Vzz holds 0.79 electrons, and the two across it 0.91 each on average; Al3's p orbital along the axis of Vzz holds 0.94 electrons, and the two across it 0.81 each on average. These counts move charge from anions to cations, so they compare only between sites with like neighbours, and to about 0.03 electron. In our tests an imbalance of under 0.2 electron followed the gradient poorly.", "At Ti1, Ti2, Ti3, Ti4, Ti5 and Co, a coarser mesh of k-points may change the gradient by up to a quarter, or by 0.04 × 10²¹ V/m² where it is small.", "Where the asymmetry is near 1, Vzz's sign and axis say little."]}, "run_times": {"this_property": ["r²SCAN single point with electric field gradients, 2 runs (24 atoms, spin-polarised): 2.2 min (550 k-points) and 2.7 min (240 k-points) on 16 vCPUs.", "r²SCAN single point (24 atoms, 240 k-points, spin-polarised): 3.5 min on 16 vCPUs (Intel Xeon).", "Together these used 2.2 vCPU-hours."]}}